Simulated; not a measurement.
{"material": "amorphous SiO₂/largely crystalline HfO₂ with an oxide layer of 50% Ga and 50% Po", "family": "dipole layers between amorphous silica and largely crystalline hafnia", "design": {"dopant": "Ga", "codopant": "Po", "share": 50}, "added_cations_1e14_per_cm2": {"Ga": 3.63, "Po": 3.63}, "method": "Learned potentials made this structure. NEP89 quenched the two films, and PET-MAD relaxed them, and then, with every mass set to 25 u, melted the middle of the stack at 5000 K, held it at 3200 K for 4.5 ps, cooled it to 1400 K in 9 ps and then to 100 K, and relaxed it. r²SCAN at 500 eV (PAW, Γ point, dipole correction) then relaxed it for up to 12 steps, towards 0.12 eV/Å. Atoms tagged 0 stayed where the potentials put them, and those tagged 2 moved as one body. The undoped stacks' and crystalline oxides' values were calculated beforehand in the DFT code, with the same PAW files. A threshold shift is the vacuum step of a blank, which is the same stack with a layer of HfO₂, less this stack's.", "check_against_measurements": "This method missed its check: for six elements, differences between mean shifts were 0.32 V off, where 0.25 was allowed and predicting no change gives 0.44. That supports a large change's direction, and not its size. The other quantities are unchecked. No measured shift was compared for Ga. No measured shift was compared for Po.", "limits": "There is no silicon channel, gate metal or fixed charge, and the layer was put at the interface by hand. The potentials have no explicit long-range electrostatics. PET-MAD's energies favour large dipoles more than r²SCAN's do, so it probably exaggerates differences between layers. The slab's free faces can set its gap. The melt's height is fixed by an assumed volume for each oxide, which the added thickness mostly repeats.", "note": "This is one small glass. Its step scatters from glass to glass by 0.6 to 1.2 V, depending on the layer, so only the mean of many is a prediction. A state's shares are as the DFT code divides it among the atoms, and another division would give other shares.", "zero_of_the_shifts": "The blank only adds HfO₂ to HfO₂, which should shift nothing, yet its vacuum step lies 0.26 ± 0.05 V from that of the stack with no layer, for an unknown cause. So the zero of these shifts is unsure by about that much, and those from the blank were mostly more negative than the measured ones.", "threshold_shift_of_all_cells_V": {"mean": -0.516, "standard_error": 0.066, "cells": 127, "mean_from_the_stack_with_no_layer": -0.252}, "r2SCAN": {"vacuum_step_hafnia_less_silica_eV": -1.201, "slab_gap_eV": 3.438, "highest_filled_state_shares": {"Si": 0.01, "O": 0.96, "Hf": 0.03, "Ga": 0.0, "Po": 0.0}, "lowest_empty_state_shares": {"Si": 0.02, "O": 0.48, "Hf": 0.03, "Ga": 0.04, "Po": 0.45}, "threshold_shift_V": -0.891, "largest_force_left_eV_per_angstrom": 0.211, "dopants": {"Ga": {"effective_coordination_number": 4.27, "oxygen_bond_angstrom": 1.88, "share_of_its_oxygens_on_Si": 0.24, "share_of_its_oxygens_on_Hf": 0.59}, "Po": {"effective_coordination_number": 3.78, "oxygen_bond_angstrom": 2.089, "share_of_its_oxygens_on_Si": 0.33, "share_of_its_oxygens_on_Hf": 0.42}}, "Si_O_Si_bridges": 42, "oxygens_on_one_Si": 12, "O_O_bonds": 0}, "structure_from_the_learned_potentials": {"cell_angstrom": [10.5, 10.5, 29.0], "elements": "Si O Si Si Si O O O O Si O O Si O O O O O Si O O Si O O Si Si O Si O Si O O O O Si O O Si O Si O O O Si Si O Si Si Si O Si O O O Si O O O O O O O O Si O O O O O Si O O O Hf Hf Hf Hf Hf Hf O Hf O Hf O O O O O Hf Hf O O O O Hf O O O Hf O O O O O Hf O O O O Hf Hf Hf Hf O O O O O O O O Hf O Hf O O O Hf O O O O Hf O O O O Hf O Hf O O Hf O Ga O O O O O O Po Ga O Po Ga Ga O O O Po O O O Po O", "tags": "1111011000111011111000110010011000100100011110010011110001100100001101111212212111112121222112222111121212112122121122111121122111221122222212221111111111111111111111", "positions_angstrom": [[1.317, 0.119, 13.589], [10.47, 10.051, 14.216], [4.1, 9.368, 13.978], [2.161, 7.042, 9.441], [8.864, 7.868, 6.341], [6.573, 5.262, 12.221], [1.232, 5.759, 9.804], [5.533, 2.681, 6.679], [7.373, 4.471, 6.039], [2.384, 2.802, 8.894], [5.103, 10.396, 14.746], [9.119, 5.682, 13.427], [5.33, 7.12, 15.53], [10.433, 10.126, 8.57], [3.506, 9.899, 9.958], [8.542, 1.334, 9.658], [7.704, 0.011, 11.624], [3.41, 1.887, 9.733], [7.87, 7.561, 9.391], [9.747, 3.645, 5.39], [7.304, 3.575, 8.483], [9.928, 2.061, 5.77], [8.771, 9.088, 16.362], [1.199, 1.752, 13.548], [4.35, 5.27, 8.799], [6.373, 3.944, 7.189], [2.302, 7.861, 10.84], [0.784, 9.171, 7.558], [3.167, 4.187, 8.68], [3.008, 5.44, 16.279], [7.516, 3.761, 14.952], [6.188, 0.344, 5.66], [8.029, 0.079, 7.505], [1.421, 7.861, 8.243], [0.572, 4.458, 10.571], [2.064, 2.247, 7.431], [4.922, 0.519, 8.013], [5.874, 4.067, 11.46], [10.311, 8.581, 6.42], [8.949, 4.845, 6.172], [3.718, 6.763, 8.878], [0.004, 4.179, 15.305], [6.725, 6.432, 14.993], [8.488, 4.616, 9.034], [4.416, 0.652, 9.515], [1.906, 10.106, 6.874], [2.13, 1.106, 6.298], [7.276, 1.301, 10.694], [5.07, 1.144, 6.512], [5.334, 5.141, 7.53], [2.86, 9.297, 11.305], [4.091, 9.326, 12.375], [5.774, 0.865, 10.314], [7.7, 5.96, 9.481], [7.746, 10.481, 5.9], [3.649, 1.097, 5.714], [9.071, 6.394, 5.666], [5.174, 4.701, 10.12], [4.759, 3.352, 12.421], [9.815, 1.931, 7.399], [0.899, 1.515, 5.299], [5.292, 9.311, 19.647], [9.45, 4.824, 7.728], [9.256, 0.728, 8.338], [8.181, 7.773, 7.826], [7.981, 8.925, 5.46], [5.603, 8.185, 16.684], [7.031, 2.819, 11.288], [8.751, 1.072, 5.182], [7.648, 8.901, 11.357], [6.629, 8.401, 10.098], [1.124, 3.094, 9.836], [5.633, 6.314, 20.162], [7.208, 9.225, 23.388], [5.737, 7.694, 18.591], [8.958, 6.641, 22.289], [5.455, 1.389, 22.287], [3.678, 5.172, 19.598], [5.456, 6.639, 22.29], [5.421, 3.989, 19.197], [7.344, 5.018, 19.58], [3.804, 1.625, 18.28], [9.039, 2.476, 18.295], [7.264, 6.395, 17.94], [1.954, 0.02, 23.758], [2.971, 4.438, 17.579], [0.211, 5.232, 21.81], [1.908, 6.451, 20.115], [0.207, 9.228, 23.389], [1.956, 6.639, 22.294], [0.203, 10.482, 21.805], [1.974, 1.247, 20.108], [2.06, 3.959, 19.894], [3.704, 10.477, 21.803], [0.207, 3.976, 23.391], [7.207, 2.502, 21.999], [1.954, 2.826, 23.814], [3.725, 2.046, 14.482], [9.032, 7.78, 17.766], [1.994, 1.875, 16.448], [9.45, 1.808, 16.093], [8.958, 8.077, 23.816], [8.889, 3.697, 19.94], [5.456, 0.018, 23.76], [7.085, 0.007, 19.739], [0.207, 7.758, 21.999], [4.587, 5.785, 16.077], [0.201, 6.573, 18.276], [8.954, 0.018, 23.764], [3.624, 10.48, 19.601], [8.958, 1.39, 22.289], [3.707, 9.225, 23.387], [0.381, 10.424, 19.723], [1.956, 8.079, 23.818], [7.743, 3.993, 17.674], [2.622, 9.989, 14.514], [7.208, 10.475, 21.803], [3.706, 7.752, 22.002], [5.433, 1.236, 20.177], [7.207, 1.422, 18.302], [3.809, 6.937, 18.54], [3.505, 0.757, 16.33], [0.206, 2.51, 21.996], [1.811, 2.646, 18.288], [9.163, 6.348, 16.152], [7.207, 7.752, 22.0], [8.953, 5.268, 23.761], [1.884, 7.779, 18.416], [8.915, 6.304, 20.132], [0.081, 8.996, 18.389], [5.456, 2.826, 23.813], [3.702, 5.225, 21.807], [0.188, 5.127, 19.673], [5.362, 1.911, 16.423], [7.204, 5.226, 21.805], [3.705, 2.503, 22.0], [5.454, 5.267, 23.763], [3.705, 3.974, 23.391], [8.958, 2.826, 23.816], [1.954, 1.391, 22.285], [7.4, 8.166, 12.754], [5.457, 8.077, 23.814], [7.206, 3.974, 23.389], [1.956, 5.269, 23.77], [7.657, 5.198, 16.254], [1.666, 10.099, 12.072], [3.09, 9.711, 17.67], [2.075, 9.176, 19.969], [2.089, 6.768, 16.485], [2.492, 4.849, 14.81], [0.915, 4.462, 12.145], [9.266, 2.837, 14.309], [5.568, 2.362, 18.352], [7.838, 0.95, 14.35], [0.123, 6.092, 14.71], [9.113, 0.014, 15.385], [7.455, 6.42, 13.23], [0.15, 3.815, 18.105], [9.464, 4.311, 10.279], [0.22, 1.306, 18.319], [2.682, 3.358, 13.263], [8.929, 8.223, 10.489], [7.651, 8.762, 18.949], [4.41, 7.845, 14.409], [5.909, 1.927, 14.437], [8.972, 0.84, 20.114]]}, "structure_after_r2SCAN": {"cell_angstrom": [10.5, 10.5, 29.0], "elements": "Si O Si Si Si O O O O Si O O Si O O O O O Si O O Si O O Si Si O Si O Si O O O O Si O O Si O Si O O O Si Si O Si Si Si O Si O O O Si O O O O O O O O Si O O O O O Si O O O Hf Hf Hf Hf Hf Hf O Hf O Hf O O O O O Hf Hf O O O O Hf O O O Hf O O O O O Hf O O O O Hf Hf Hf Hf O O O O O O O O Hf O Hf O O O Hf O O O O Hf O O O O Hf O Hf O O Hf O Ga O O O O O O Po Ga O Po Ga Ga O O O Po O O O Po O", "tags": "1111011000111011111000110010011000100100011110010011110001100100001101111212212111112121222112222111121212112122121122111121122111221122222212221111111111111111111111", "positions_angstrom": [[1.457, -0.212, 13.574], [10.622, 9.608, 14.11], [4.288, 9.017, 13.854], [2.15, 7.0, 9.408], [8.864, 7.868, 6.341], [6.624, 5.293, 12.115], [1.204, 5.732, 9.757], [5.533, 2.681, 6.679], [7.373, 4.471, 6.039], [2.384, 2.802, 8.894], [5.286, 10.033, 14.628], [9.297, 5.789, 13.033], [5.549, 6.757, 15.346], [10.433, 10.126, 8.57], [3.55, 9.829, 9.901], [8.538, 1.332, 9.654], [7.68, 0.022, 11.607], [3.382, 1.848, 9.74], [7.88, 7.563, 9.386], [9.747, 3.645, 5.39], [7.304, 3.575, 8.483], [9.928, 2.061, 5.77], [8.967, 8.575, 16.211], [1.252, 1.405, 13.632], [4.35, 5.27, 8.799], [6.373, 3.944, 7.189], [2.325, 7.758, 10.828], [0.784, 9.171, 7.558], [3.167, 4.187, 8.68], [3.272, 5.077, 16.099], [7.767, 3.335, 14.706], [6.188, 0.344, 5.66], [8.029, 0.079, 7.505], [1.421, 7.861, 8.243], [0.58, 4.454, 10.583], [2.064, 2.247, 7.431], [4.922, 0.519, 8.013], [5.889, 4.08, 11.444], [10.311, 8.581, 6.42], [8.949, 4.845, 6.172], [3.718, 6.763, 8.878], [0.178, 3.776, 14.839], [6.969, 6.116, 14.834], [8.498, 4.612, 9.036], [4.404, 0.629, 9.502], [1.906, 10.106, 6.874], [2.13, 1.106, 6.298], [7.258, 1.304, 10.662], [5.07, 1.144, 6.512], [5.334, 5.141, 7.53], [2.978, 9.161, 11.241], [4.244, 9.08, 12.252], [5.743, 0.87, 10.328], [7.725, 5.963, 9.489], [7.746, 10.481, 5.9], [3.649, 1.097, 5.714], [9.071, 6.394, 5.666], [5.166, 4.675, 10.103], [4.798, 3.41, 12.448], [9.815, 1.931, 7.399], [0.899, 1.515, 5.299], [5.586, 8.936, 19.399], [9.45, 4.824, 7.728], [9.256, 0.728, 8.338], [8.181, 7.773, 7.826], [7.981, 8.925, 5.46], [5.803, 7.826, 16.497], [7.028, 2.805, 11.278], [8.751, 1.072, 5.182], [7.653, 8.904, 11.34], [6.637, 8.403, 10.087], [1.142, 3.082, 9.865], [5.942, 5.917, 19.927], [7.517, 8.837, 23.14], [6.037, 7.305, 18.381], [9.267, 6.253, 22.041], [5.765, 1.001, 22.039], [3.973, 4.788, 19.374], [5.765, 6.25, 22.042], [5.718, 3.596, 18.976], [7.632, 4.612, 19.348], [4.11, 1.252, 18.059], [9.33, 2.051, 18.097], [7.525, 5.966, 17.69], [2.264, -0.368, 23.51], [3.238, 4.084, 17.398], [0.52, 4.844, 21.562], [2.198, 6.055, 19.874], [0.516, 8.84, 23.141], [2.265, 6.251, 22.046], [0.512, 10.094, 21.557], [2.269, 0.851, 19.867], [2.347, 3.563, 19.686], [4.014, 10.089, 21.555], [0.516, 3.588, 23.143], [7.517, 2.114, 21.751], [2.263, 2.438, 23.566], [3.94, 1.602, 14.161], [9.324, 7.263, 17.598], [2.298, 1.58, 16.221], [9.703, 1.353, 15.913], [9.267, 7.689, 23.568], [9.18, 3.298, 19.722], [5.765, -0.37, 23.512], [7.393, -0.415, 19.495], [0.517, 7.37, 21.751], [4.853, 5.388, 15.86], [0.534, 6.109, 18.001], [9.264, -0.37, 23.516], [3.92, 10.09, 19.365], [9.267, 1.002, 22.04], [4.016, 8.837, 23.139], [0.682, 10.005, 19.481], [2.266, 7.691, 23.569], [8.033, 3.567, 17.444], [2.794, 9.615, 14.41], [7.518, 10.087, 21.555], [4.015, 7.364, 21.754], [5.756, 0.857, 19.926], [7.487, 0.979, 18.016], [4.105, 6.549, 18.339], [3.775, 0.417, 16.12], [0.515, 2.122, 21.748], [2.095, 2.249, 18.093], [9.452, 5.878, 15.878], [7.517, 7.364, 21.752], [9.263, 4.88, 23.512], [2.173, 7.373, 18.175], [9.214, 5.933, 19.828], [0.341, 8.542, 18.201], [5.766, 2.438, 23.565], [4.012, 4.837, 21.559], [0.495, 4.712, 19.434], [5.597, 1.664, 16.178], [7.513, 4.838, 21.557], [4.015, 2.115, 21.752], [5.764, 4.879, 23.515], [4.014, 3.586, 23.142], [9.267, 2.438, 23.568], [2.263, 1.003, 22.037], [7.416, 8.169, 12.735], [5.766, 7.689, 23.566], [7.516, 3.586, 23.14], [2.266, 4.881, 23.522], [7.915, 4.781, 16.015], [1.826, 9.987, 12.016], [3.349, 9.374, 17.435], [2.383, 8.782, 19.723], [2.415, 6.437, 16.25], [2.758, 4.39, 14.681], [1.001, 4.466, 12.142], [9.518, 2.29, 14.11], [5.878, 1.96, 18.158], [7.961, 0.478, 14.318], [0.287, 5.708, 14.3], [9.257, -0.469, 15.291], [7.599, 6.398, 13.091], [0.429, 3.389, 17.876], [9.474, 4.281, 10.277], [0.528, 0.88, 18.074], [2.852, 2.992, 13.19], [8.939, 8.245, 10.474], [7.941, 8.322, 18.757], [4.625, 7.48, 14.214], [6.186, 1.56, 14.26], [9.268, 0.464, 19.85]]}, "run_times": ["melt and quench of 2 cells with the learned potential PET-MAD, 64 runs (166 atoms): 2,006 to 6,921 s each on 4 vCPUs (AMD EPYC, Intel Xeon).", "r²SCAN relaxation, 128 runs (166 atoms): 451 to 1,874 s each on 16 vCPUs (AMD EPYC, Intel Xeon).", "HSE06 single point, 4 runs (166 atoms): 658 to 1,834 s each on 16 vCPUs (AMD EPYC, Intel Xeon)."]}